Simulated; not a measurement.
{"formula": "CsCrSnS4", "space_group": "Pm", "property": "relaxed structure and formation energy", "method": {"name": "r²SCAN+rVV10", "program": "dft"}, "notes": ["A learned potential took the relaxation's first steps, and DFT finished it. No distortion of lower symmetry was looked for, except any that an order of spins or orbitals brings, so the crystal may be unstable against one.", "The values with spin–orbit coupling rest on a further run, with no atom moved and the spins started along c. All the others leave it out.", "The hull is built from a list of measured and predicted phases of these elements, in the same method. Most of those were relaxed by a learned potential and then loosely by DFT, which in a few left the potential's cell as it was.", "In our tests the cohesive energies of 22 transition metals missed by 0.4 eV per atom on average, and a compound carries its elements' errors in proportion.", "A label such as S1 counts that element's sites, in the structure's order.", "Our list of phases has no other structure of this formula, so none was compared.", "Its gap is called direct or indirect in the zone of the magnetic cell, which is twice as large as the crystal's primitive cell and folds its bands.", "Without a U, the gap in r²SCAN+rVV10 of a compound with moments on an open d shell can be several times too narrow.", "r²SCAN+rVV10 can choose the wrong magnetic order, or give one to a crystal that really has none."], "structure": {"cell": {"a": 6.187, "b": 3.676, "c": 8.484, "beta": 104.72}, "sites": [["Cs", "1a", 0, 0, 0], ["Cr", "1a", 0.1292, 0, 0.5045], ["Sn", "1b", 0.6297, 0.5, 0.5033], ["S", "1a", 0.5097, 0, 0.6763], ["S", "1a", 0.7479, 0, 0.331], ["S", "1b", 0.0345, 0.5, 0.6648], ["S", "1b", 0.226, 0.5, 0.344]], "relaxed_in": "r²SCAN+rVV10", "before_relaxation": {"source": "a calculated one, made by putting other elements into a structure from the Materials Project or the Crystallography Open Database and relaxing it with the learned potential PET-OMat", "space_group": "Pm", "cell": {"a": 6.245, "b": 3.729, "c": 8.57, "beta": 104.49}, "sites": [["Cs", "1a", 0, 0, 0], ["Cr", "1a", 0.1369, 0, 0.5054], ["Sn", "1b", 0.6371, 0.5, 0.5037], ["S", "1a", 0.5119, 0, 0.6742], ["S", "1a", 0.7623, 0, 0.3347], ["S", "1b", 0.0435, 0.5, 0.6637], ["S", "1b", 0.2314, 0.5, 0.3467]]}}, "values": {"formation_energy_eV_per_atom": -1.018, "energy_above_hull_meV_per_atom": 0, "cohesive_energy_eV_per_atom": 3.92, "band_gap_eV": 1.44, "gap_is_direct": false, "least_direct_gap_eV": 1.75, "density_g_per_cm3": 3.84, "volume_Å3_per_atom": 26.67, "magnetic_order": "antiferromagnetic", "kind_of_order_is_decided_in_this_method": true, "net_moment_μB_per_formula_unit": 0.0, "formation_energy_with_spin_orbit_eV_per_atom": -1.015, "band_gap_with_spin_orbit_eV": 1.44, "dimensions_of_bonding": 3, "is_polar": true, "nearest_neighbours_Å": {"Cr–S": 2.43, "Sn–S": 2.52, "Cs–S": 3.43}, "neighbours": {"Cs": "6 S (2 at 3.43, 2 at 3.44 and 2 at 3.54 Å)", "Cr": "6 S (1 at 2.43, 3 at 2.44 and 2 at 2.45 Å) [CrS₆ octahedron, angles 83 to 98°]", "Sn": "6 S at 2.52 to 2.58 Å [SnS₆ octahedron, angles 85 to 95°]", "S1 and S2": "1 Cr at 2.43 to 2.44 Å, 2 Sn at 2.57 to 2.58 Å and 1 Cs at 3.54 Å", "S3 and S4": "2 Cr at 2.44 to 2.45 Å, 1 Sn at 2.52 to 2.53 Å and 2 Cs at 3.43 to 3.44 Å"}, "shortest_distances_of_other_pairs_Å": {"Cr–Sn": 3.59, "Cs–Cs": 3.68, "Cr–Cr": 3.68, "Sn–Sn": 3.68}, "lowest_mixture_of_other_formulas": [{"formula": "CsCr5S8", "space_group": "C2/m", "share_of_atoms": 0.4, "formation_energy_eV_per_atom": -1.174, "structure_is_from": "the Materials Project"}, {"formula": "Cs2SnS3", "space_group": "C2/m", "share_of_atoms": 0.343, "formation_energy_eV_per_atom": -1.16, "structure_is_by_analogy": true}, {"formula": "SnS2", "space_group": "P-3m1", "share_of_atoms": 0.257, "formation_energy_eV_per_atom": -0.521, "structure_is_from": "the Materials Project"}], "energy_above_that_mixture_meV_per_atom": -16}, "notes_on_the_results": {"notes": ["Through its 6 S, Cr shares edges with 2 Cr and 4 Sn. Through its 6 S, Sn shares edges with 4 Cr and 2 Sn. That count leaves out Cs.", "The formation energy is relative to bcc Cs, antiferromagnetic bcc Cr, grey Sn and orthorhombic S₈.", "The relaxed crystal is itself among the listed phases, one built by analogy with a form of KCrSnS₄."], "on_the_method": {"known_error": "On compounds with a large volume per atom in our tests, it missed measured formation enthalpies by 0.06 eV per atom and volumes by 1.7% on average. Its competing phases and elements may have used any of our builds. Put on one zero, their energies agreed within 0.13 meV per atom in nine of ten, but about one magnetic run in fifty ended in another state."}}, "run_times": {"relaxation_and_ground_state": ["r²SCAN+rVV10 single point, 9 runs: from 8 s (7 atoms, 60 k-points, light settings) to 33 s (7 atoms, 96 k-points, spin-polarised, light settings) on 4 vCPUs (Intel Xeon), summing to 2.6 min.", "r²SCAN+rVV10 single point, 12 runs (spin-polarised): from 7 s (14 atoms, 36 k-points, light settings) to 26 s (28 atoms, 20 k-points, light settings) on 16 vCPUs (Intel Xeon), summing to 3.3 min.", "r²SCAN+rVV10 relaxation (7 atoms, 96 k-points, spin-polarised, 5 steps): 19 s on 16 vCPUs (Intel Xeon).", "r²SCAN+rVV10 single point with band energies, 3 runs (14 atoms, spin-polarised): from 20 s (18 k-points, bands at 12 k-points) to 45 s (108 k-points, bands at 70 k-points) on 16 vCPUs (Intel Xeon), summing to 86 s.", "r²SCAN+rVV10+SOC single point with band energies (14 atoms, 18 k-points, bands at 12 k-points): 18 s on 16 vCPUs (Intel Xeon).", "Together these used 96 vCPU-minutes."]}}